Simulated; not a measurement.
{"formula": "Sr2Ni(SeO3)3", "space_group": "P-1", "property": "refractive index and optical absorption", "method": {"name": "r²SCAN+U by independent particles, moved to HSE06's gap, without excitons, local fields, phonons or spin–orbit coupling", "program": "dft", "known_error": "We have no test on magnets, and in our tests on 54 other crystals with direct gaps over 1.2 eV, it missed the refractive index measured below the gap by 3% on average."}, "notes": ["In a magnet one shift for all transitions is crude, and those within an ion's own shell, which colour many such crystals, are missing.", "The onsets share the error of HSE06's gap. In our tests on 44 magnetic insulators of 3d metals, HSE06 missed the measured gap, mostly an edge of absorption, by 0.7 eV on average, and was usually too wide.", "The remaining notes are on the crystal's structure and ground state.", "In our tests on oxides of divalent Mn or Ni, the gap in r²SCAN with a U was mostly too narrow, by up to 1.8 eV.", "r²SCAN+U can choose the wrong magnetic order, or give one to a crystal that really has none."], "values": {"refractive_index_at_long_wavelengths": 1.83, "electronic_permittivity": 3.34, "refractive_index_at_589_nm": 1.86, "refractive_index_at_589_nm_by_polarisation": {"at 48° from a": 1.83, "at 45° from b": 1.86, "at 46° from c": 1.88}, "birefringence_at_long_wavelengths": 0.047, "birefringence_at_589_nm": 0.049, "abbe_number": 38, "onset_of_direct_absorption_at_1_per_μm_eV": 4.99, "onset_above_band_gap_eV": 0.33, "onset_of_direct_absorption_at_10_per_μm_eV": 5.79, "direct_absorption_at_589_nm_per_μm": 0, "efficiency_of_an_ideal_solar_cell_0.5_μm_thick_by_direct_absorption_percent": 0.0}, "structure": {"cell": {"a": 7.305, "b": 7.622, "c": 8.732, "alpha": 103.06, "beta": 105.59, "gamma": 95.25}, "sites": [["Sr", "2i", 0.1264, 0.4826, 0.3049], ["Sr", "2i", 0.2556, 0.9148, 0.1107], ["Ni", "2i", 0.4046, 0.6648, 0.7468], ["Se", "2i", 0.1375, 0.9165, 0.7043], ["Se", "2i", 0.2666, 0.3625, 0.9117], ["Se", "2i", 0.4042, 0.2128, 0.5448], ["O", "2i", 0.0091, 0.1239, 0.1815], ["O", "2i", 0.026, 0.2949, 0.854], ["O", "2i", 0.135, 0.6979, 0.5973], ["O", "2i", 0.2697, 0.589, 0.9097], ["O", "2i", 0.328, 0.3612, 0.1139], ["O", "2i", 0.3352, 0.4229, 0.5731], ["O", "2i", 0.3573, 0.9443, 0.849], ["O", "2i", 0.3709, 0.7503, 0.3266], ["O", "2i", 0.4372, 0.187, 0.3566]], "relaxed_in": "r²SCAN+U (U = 2.4 eV on Ni)", "starting_structure": "a calculated one from the Materials Project"}, "ground_state": {"method": "r²SCAN+U", "program": "dft", "energy_above_hull_meV_per_atom": 0, "magnetic_order": "antiferromagnetic"}, "notes_on_the_results": {"notes": ["Every transition is moved up by 1.05 eV, which makes the least direct gap 4.70 eV, as in HSE06. The band gap in HSE06 is 4.66 eV, and without phonons nothing is absorbed between the two.", "The transition across r²SCAN+U's least direct gap is forbidden or nearly so: its Kane energy 2|p|²/m is under 0.01 eV. The first transition at that point whose mean Kane energy is 1 eV or more lies 1.57 eV higher.", "Some polarisation reaches 1 per μm at 4.93 eV, and at 5.33 eV all of them do, a spread of 0.40 eV. The first polarisation lies at 32° from c and the last at 38° from a, 70° apart. In between, the strongest absorption falls back to 0.88 per μm, at 5.14 eV.", "Up to 12 eV, the mean ε₂, smoothed, has a peak of 3.3 at 7.0 eV."]}, "run_times": {"this_property": ["HSE06 single point with band energies (60 atoms, 6 k-points, bands at 3 k-points, spin-polarised): 82 s on 32 vCPUs (AMD EPYC).", "r²SCAN+U single point with independent-particle optics (60 atoms, 60 k-points, 247 empty bands, spin-polarised): 64 min on 32 vCPUs (AMD EPYC).", "r²SCAN+U single point with independent-particle optics (60 atoms, 60 k-points, 1 k-point for the optics, 166 empty bands, spin-polarised): 6.3 min on 16 vCPUs (AMD EPYC).", "Together these used 36 vCPU-hours."]}}